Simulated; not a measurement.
{"formula": "Tb2Ir3Ge5", "space_group": "Ibam", "property": "electric field gradients and quadrupole couplings", "method": {"name": "r²SCAN", "program": "our DFT code", "known_error": "These runs use's own PAW data, which differ from the ground state's."}, "notes": ["The gradients are for atoms at rest. Vzz is the tensor's principal value of largest size. A coupling is the size of eQVzz/h, for the isotope's tabulated quadrupole moment Q (Stone, IAEA, INDC(NDS)-0833, 2021). A site's number counts its element's sites in the structure's order.", "Spin–orbit coupling is left out, which can move the gradients at and beside Ir. In our tests it moved some heavy elements' by next to nothing, and Bi's in Bi₂Se₃ by over half.", "In our tests on five metals of lanthanides with 4f in the core, each relaxed in both codes, our DFT code's and VASP's gradients at atoms other than the lanthanide and Pt differed by up to a quarter, and small ones and their asymmetries by more.", "Any hyperfine field from the 4f moments of Tb is left out.", "The remaining notes are on the crystal's structure and ground state.", "Tb is calculated as trivalent, with its 4f electrons held in the core, so their moment and levels are left out. Its PAW file is pslibrary's, regenerated with an added f projector that was set by agreement with VASP.", "The ground state's values with spin–orbit coupling are our DFT code's without it, plus the changes that VASP finds in r²SCAN, since our DFT code can't add it with our PAW files that hold 4f electrons in the core."], "caution": "Some of these results are doubtful; see the notes after them.", "values": {"sites": {"Tb": {"Vzz_1e21_V_per_m2": null}, "Ir1": {"Vzz_1e21_V_per_m2": 15.7, "asymmetry": 0.96, "Vzz_axis": "along c", "isotope": "191Ir", "quadrupole_coupling_size_MHz": 309, "highest_NQR_line_MHz": 177}, "Ir2": {"Vzz_1e21_V_per_m2": -6.79, "asymmetry": 0.59, "Vzz_axis": "at 40° to its shortest bond (to Ge)", "isotope": "191Ir", "quadrupole_coupling_size_MHz": 134, "highest_NQR_line_MHz": 70.7}, "Ge1": {"Vzz_1e21_V_per_m2": 6.0, "asymmetry": 0.15, "isotope": "73Ge", "quadrupole_coupling_size_MHz": 28.4, "highest_NQR_line_MHz": 4.73}, "Ge2": {"Vzz_1e21_V_per_m2": 9.71, "asymmetry": 0.54, "isotope": "73Ge", "quadrupole_coupling_size_MHz": 46.0, "highest_NQR_line_MHz": 7.48}, "Ge3": {"Vzz_1e21_V_per_m2": -10.7, "asymmetry": 0.32, "isotope": "73Ge", "quadrupole_coupling_size_MHz": 50.8, "highest_NQR_line_MHz": 8.4}}}, "structure": {"cell": {"a": 10.192, "b": 11.722, "c": 6.007}, "sites": [["Tb", "8j", 0.2257, 0.3663, 0], ["Ir", "4a", 0, 0, 0.25], ["Ir", "8j", 0.1115, 0.642, 0], ["Ge", "4b", 0.5, 0, 0.25], ["Ge", "8g", 0, 0.2239, 0.25], ["Ge", "8j", 0.1612, 0.0987, 0]], "relaxed_in": "r²SCAN", "starting_structure": "a calculated one from the Materials Project"}, "ground_state": {"method": "r²SCAN", "program": "our DFT code", "energy_above_hull_meV_per_atom": 0, "magnetic_order_without_4f_moments": "none"}, "notes_on_the_results": {"notes": ["In 10²¹ V/m², Vzz comes out as −5.57 (asymmetry 0.94) at Tb. That isn't given as a value, since the 4f electrons are frozen as a round shell, which leaves out their own gradient.", "By Löwdin's projections in our DFT code, Ir1's d orbitals hold 8.07 electrons, and dxy + dx²−y² − (dxz + dyz)/2 − dz² is +0.09, with z along the axis of Vzz; Ir2's d orbitals hold 8.10 electrons, and dxy + dx²−y² − (dxz + dyz)/2 − dz² is +0.06, with z along the axis of Vzz. These counts move charge from anions to cations, so they compare only between sites with like neighbours, and to about 0.03 electron. A positive imbalance makes Vzz more positive, but uneven p orbitals, which aren't counted, often outweigh it.", "The gradient at Ir1 and Ir2 is less sure than the known error says.", "At Ge1, Ge2 and Ge3, a coarser mesh of k-points may change the gradient by up to a quarter, or by 0.04 × 10²¹ V/m² where it is small.", "Where the asymmetry is near 1, Vzz's sign and axis say little."]}, "run_times": {"this_property": ["Our DFT code, r²SCAN single point with electric field gradients (20 atoms, 576 k-points): 2.6 min on 4 vCPUs (Intel Xeon).", "Our DFT code, r²SCAN single point with electric field gradients on a coarser k-mesh as a check (20 atoms, 288 k-points): 3.4 min on 4 vCPUs (Intel Xeon).", "Our DFT code, r²SCAN single point (20 atoms, 288 k-points): 35 s on 16 vCPUs (AMD EPYC).", "Together these used 34 vCPU-minutes."]}}